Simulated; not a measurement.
{"formula": "VSe3", "space_group": "P2_1/m", "property": "relaxed structure and formation energy", "method": {"name": "r²SCAN+rVV10", "program": "dft", "known_error": "On layered crystals in our tests, it missed measured formation enthalpies by 0.08 eV per atom and volumes by 1.9% on average. Its competing phases and elements may have used any of our builds. Put on one zero, their energies agreed within 0.13 meV per atom in nine of ten, but about one magnetic run in fifty ended in another state."}, "notes": ["A learned potential took the relaxation's first steps, and DFT finished it. No distortion of lower symmetry was looked for, except any that an order of spins or orbitals brings, so the crystal may be unstable against one.", "The hull is built from a list of measured and predicted phases of these elements, in the same method. Most of those were relaxed by a learned potential and then loosely by DFT, which in a few left the potential's cell as it was.", "In our tests the cohesive energies of 22 transition metals missed by 0.4 eV per atom on average, and a compound carries its elements' errors in proportion.", "A label such as Se1 counts that element's sites, in the structure's order.", "The formation energy is relative to bcc V and trigonal Se.", "A non-collinear magnetic order, of which none was calculated, may be lower.", "Its gap is called direct or indirect in the zone of the magnetic cell, which is 4 times as large as the crystal's primitive cell and folds its bands.", "r²SCAN+rVV10 can choose the wrong magnetic order, or give one to a crystal that really has none."], "caution": "Some of these results are doubtful; see the notes after them.", "values": {"formation_energy_eV_per_atom": -0.595, "energy_above_hull_meV_per_atom": 50, "cohesive_energy_eV_per_atom": 3.86, "band_gap_eV": 0.26, "gap_is_direct": false, "least_direct_gap_eV": 0.39, "density_g_per_cm3": 5.64, "volume_Å3_per_atom": 21.18, "magnetic_order": "antiferromagnetic", "kind_of_order_is_decided_in_this_method": true, "net_moment_μB_per_formula_unit": 0.0, "dimensions_of_bonding": 2, "is_polar": false, "nearest_neighbours_Å": {"Se–Se": 2.28, "V–Se": 2.54}, "neighbours": {"V": "8 Se at 2.54 to 2.81 Å", "Se1": "1 Se at 2.28 Å and 2 V at 2.63 Å", "Se2": "1 Se at 2.28 Å and 2 V at 2.59 Å", "Se3": "4 V (2 at 2.54, 1 at 2.78 and 1 at 2.81 Å)"}, "shortest_distances_of_other_pairs_Å": {"V–V": 3.53}, "lowest_mixture_of_other_formulas": [{"formula": "V2Se9", "space_group": "C2/c", "share_of_atoms": 0.664, "formation_energy_eV_per_atom": -0.471, "structure_is_from": "the Materials Project"}, {"formula": "V5Se8", "space_group": "C2/m", "share_of_atoms": 0.336, "formation_energy_eV_per_atom": -0.987, "structure_is_from": "the Materials Project"}], "energy_above_that_mixture_meV_per_atom": 50}, "structure": {"cell": {"a": 5.214, "b": 3.531, "c": 9.288, "beta": 97.74}, "sites": [["V", "2e", 0.2852, 0.25, 0.1535], ["Se", "2e", -0.1162, 0.25, 0.6722], ["Se", "2e", 0.4506, 0.25, 0.6851], ["Se", "2e", 0.7626, 0.25, 0.0445]], "relaxed_in": "r²SCAN+rVV10", "before_relaxation": {"source": "a calculated one from the Alexandria database", "space_group": "P2_1/m", "cell": {"a": 5.54, "b": 3.309, "c": 9.36, "beta": 92.85}, "sites": [["V", "2e", 0.1958, 0.25, 0.1701], ["Se", "2e", 0.021, 0.25, 0.6794], ["Se", "2e", 0.5429, 0.25, 0.6905], ["Se", "2e", 0.7713, 0.25, 0.0353]]}}, "notes_on_the_results": {"notes": ["The crystal's relaxation moved far from the starting structure.", "Through its 8 Se, V shares faces with 2 V, edges with 4 V, and corners with 2 V.", "The strongest bonds, judged by their lengths, form layers, and the shortest contact between those is Se–Se at 3.95 Å.", "Another structure of this formula, one built by analogy with a form of TaSe₃, in space group P2_1/m too, lies 1 meV per atom below the crystal, which counts as a tie, and its volume is about 3% larger.", "In its magnetic order, a distortion shifts atoms by up to 0.03 Å, which is averaged out in the structure that is given.", "Calculated moments can open a gap as narrow as this crystal's in one that is really a metal, as r²SCAN's do in TaSe₂, though a real gap may also be wider."]}, "run_times": {"relaxation_and_ground_state": ["The learned potential PET-OMat, first guess at the structure, which DFT may not use (8 atoms): 9 s on 4 vCPUs (AMD EPYC).", "r²SCAN+rVV10 single point, 2 runs (8 atoms): 12 s (288 k-points, light settings) and 13 s (60 k-points, spin-polarised) on 4 vCPUs (AMD EPYC).", "r²SCAN+rVV10 single point, 20 runs (spin-polarised, light settings): from 7 s (8 atoms, 240 k-points) to 53 s (32 atoms, 72 k-points) on 16 vCPUs (AMD EPYC), summing to 5.2 min.", "r²SCAN+rVV10 relaxation, 9 runs: from 16 s (8 atoms, 252 k-points, 7 steps) to 64 s (32 atoms, 30 k-points, spin-polarised, 8 steps) on 16 vCPUs (AMD EPYC), summing to 5.2 min.", "r²SCAN+rVV10 single point with band energies, 4 runs (32 atoms, 64 k-points, spin-polarised): from 75 s (bands at 25 k-points) to 3.4 min (bands at 139 k-points) on 16 vCPUs (AMD EPYC), summing to 7.7 min.", "Together these used 4.9 vCPU-hours."]}}